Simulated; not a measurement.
{"formula": "C19H16AuClN2", "space_group": "Cc", "property": "Bader charges", "method": {"name": "r²SCAN+rVV10, with Bader's analysis of the density", "program": "our DFT code", "known_error": "In our tests on over 100 crystals, our DFT code's and VASP's mean charges of an element differed by 0.01 e in the median, and by about 0.3 e at most, in perchlorates, where our DFT code's match a calculation with all the electrons."}, "notes": ["Sites are numbered by element in the order of the structure's list, and are given only where an element's atoms differ by 0.05 e or more.", "A Bader charge is not an oxidation state: in a salt it's usually smaller, and in an alloy it also counts how the atoms share the space.", "Our own script averages the atoms' charges, and gives any maximum of the density on a bond between two like atoms of a non-metal or metalloid to those atoms.", "The values leave out spin–orbit coupling.", "The remaining notes are on the crystal's structure and ground state.", "In a crystal of molecules, the gap in r²SCAN+rVV10 was typically 35 to 45% narrower than by G₀W₀ in our tests."], "values": {"mean_charges_e": {"N": -1.31, "H": 0.07, "Au": 0.22, "C": 0.1, "Cl": -0.6}, "charges_of_unlike_sites_e": {"N1": -1.29, "N2": -1.34, "H1": 0.07, "H2": 0.08, "H3": 0.05, "H4": 0.06, "H5": 0.05, "H6": 0.08, "H7": 0.07, "H8": 0.05, "H9": 0.07, "H10": 0.13, "H11": 0.12, "H12": 0.05, "H13": 0.06, "H14": 0.06, "H15": 0.05, "H16": 0.07, "C1": 0.34, "C2": -0.04, "C3": 0.95, "C4": 0.32, "C5": -0.03, "C6": -0.04, "C7": 0.0, "C8": -0.06, "C9": -0.05, "C10": -0.04, "C11": -0.04, "C12": -0.07, "C13": -0.04, "C14": -0.01, "C15": 0.39, "C16": -0.03, "C17": 0.4, "C18": -0.04, "C19": -0.04}, "mean_basin_volumes_Å3": {"N": 11.3, "H": 6.4, "Au": 30.9, "C": 10.5, "Cl": 33.7}}, "structure": {"cell": {"a": 9.991, "b": 18.392, "c": 8.828, "beta": 99.62}, "sites": [["N", "4a", -0.0019, 0.1558, 0.0059], ["N", "4a", 0.0287, 0.1797, 0.2475], ["H", "4a", 0.0192, 0.2039, 0.7984], ["H", "4a", 0.0688, 0.253, 0.4311], ["H", "4a", 0.0492, 0.1609, 0.4828], ["H", "4a", 0.0757, 0.4835, 0.0318], ["H", "4a", 0.1372, 0.0458, 0.5227], ["H", "4a", 0.1331, 0.3565, 0.9662], ["H", "4a", 0.1995, 0.1884, 0.4151], ["H", "4a", 0.2161, 0.7932, 0.2164], ["H", "4a", 0.2224, 0.4508, 0.7362], ["H", "4a", 0.2789, 0.3463, 0.4662], ["H", "4a", 0.3193, 0.3168, 0.7769], ["H", "4a", 0.335, 0.0415, 0.4043], ["H", "4a", 0.338, 0.2977, 0.1127], ["H", "4a", 0.3996, 0.4499, 0.9524], ["H", "4a", 0.4365, 0.1528, 0.6802], ["H", "4a", 0.4959, 0.0282, 0.7778], ["Au", "4a", 0.2962, 0.1616, 0.1447], ["C", "4a", 0.0183, 0.1484, 0.8434], ["C", "4a", 0.0892, 0.0048, 0.4429], ["C", "4a", 0.0966, 0.1666, 0.1297], ["C", "4a", 0.0904, 0.1968, 0.4038], ["C", "4a", 0.1505, 0.1129, 0.8262], ["C", "4a", 0.1661, 0.4571, 0.0923], ["C", "4a", 0.182, 0.0415, 0.8776], ["C", "4a", 0.1983, 0.3862, 0.0559], ["C", "4a", 0.2425, 0.1519, 0.755], ["C", "4a", 0.2492, 0.4944, 0.2079], ["C", "4a", 0.3094, 0.0131, 0.8624], ["C", "4a", 0.3144, 0.3539, 0.1365], ["C", "4a", 0.3658, 0.1218, 0.7355], ["C", "4a", 0.3686, 0.4632, 0.2879], ["C", "4a", 0.371, 0.3381, 0.5467], ["C", "4a", 0.3995, 0.0521, 0.7909], ["C", "4a", 0.3907, 0.3235, 0.6991], ["C", "4a", 0.3994, 0.3911, 0.252], ["C", "4a", 0.453, 0.4929, 0.9029], ["Cl", "4a", 0.0293, 0.3435, 0.6664]], "relaxed_in": "r²SCAN+rVV10", "starting_structure": "a measured one from the Crystallography Open Database"}, "ground_state": {"method": "r²SCAN+rVV10", "program": "our DFT code", "energy_above_hull_meV_per_atom": 210, "magnetic_order": "none"}, "notes_on_the_results": {"notes": ["The basins leave out 2% of the cell, where the density is under 0.001 electrons per bohr³."]}, "run_times": {"this_property": ["Our DFT code, r²SCAN+rVV10 single point with Bader charges (78 atoms, 60 k-points): 71 s on 16 vCPUs (Intel Xeon)."]}}